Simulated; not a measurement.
{"material": "amorphous Hf₆₂Ti₂₇Zr₁₁ oxide", "family": "amorphous high-κ oxides", "design": {"base": "Hf", "second": "Zr", "second_percent": 11, "third": "Ti", "third_percent": 27, "fourth": null, "fourth_percent": 0, "nitrogen": 0}, "nominal_atomic_percent": {"Hf": 20.67, "O": 66.67, "Ti": 9.0, "Zr": 3.67}, "method": "One cell of this glass, which learned potentials quenched from the melt and DFT then relaxed. One cell's values scatter about the glass's. Springs kept the hot anions from pairing. So fast a quench leaves more disorder than a real glass has, and the composition may really crystallise or unmix. VASP then calculated the cells in r²SCAN+rVV10 at one k-point, without spin. A cell counts as relaxed if no force is over 0.15 eV/Å. A learned potential proposes how the ions follow a strain or a field, and directions in which it slides are pinned. That can leave one cell's modulus a fifth too high. The moduli are Voigt's averages, an upper bound. Neighbours are counted within 1.32 times the cation's usual distance to its three nearest anions, and their means are over the cations. The mean bond length averages each kind of bond's median. The formation energy is from the elements' crystals and molecules, whose runs had their own cutoff and k-meshes, with no correction. The electrons' responses are plain r²SCAN's. The spectrum is of independent electrons on a finer mesh, with the empty bands raised by HSE06's shift. Tauc's line is fitted where α is 30,000 to 200,000 per cm, and no gap is given where it ends well below the cells' lowest transitions. The index is at 633 nm, from ε∞ in a finite field, with that spectrum's dispersion.", "check_against_measurements": {"summary": "Against measurements on dense films and bulk glasses of oxides and oxynitrides, this method's mean error, and its root-mean-square error in a change, were: density 1% low and 5% (45 cases); Young's modulus 18% low and 21% (29 cases); index 1% high and 3% (34 cases); dielectric constant κ 3% low and 37% (76 cases); Tauc gap 13% low and 23% (31 cases, and 1 with no value). Over amorphous materials of all sorts, they were 1% high and 2% for 50 bond lengths, and 1% high and 13% for 53 coordination numbers. No formation energy or thermal conductivity was compared.", "properties": {"density": {"bar": "met", "least_change_taken_as_resolved": "12%"}, "Young's modulus": {"bar": "missed, with an error in a change of 21% (23% among films), against a bar of 11% and 64% for predicting no change", "least_change_taken_as_resolved": "26%"}, "refractive index": {"bar": "missed, with an error in a change of 4.1% among films, against a bar of 3.5% and 19% for predicting no change", "least_change_taken_as_resolved": "7%"}, "dielectric constant κ": {"bar": "missed, with an error in a change of 37% (45% among films), against a bar of 15% and 90% for predicting no change", "least_change_taken_as_resolved": "57%"}, "Tauc gap": {"bar": "missed, with an error in a change of 23%, against a bar of 9% and 39% for predicting no change", "least_change_taken_as_resolved": "26%"}, "mean bond length": {"bar": "missed, with an error in a change of 2.7% among films, against a bar of 2% and 22% for predicting no change", "least_change_taken_as_resolved": "4%"}, "mean coordination number": {"bar": "missed, with an error in a change of 13% (15% among films), against a bar of 10% and 69% for predicting no change", "least_change_taken_as_resolved": "17%"}}}, "atoms_in_the_cell": {"Hf": 21, "O": 66, "Ti": 9, "Zr": 3}, "density_g_per_cm3": 7.57, "youngs_modulus_gpa": 133.904, "mean_coordination": 6.152, "mean_bond_length_angstrom": 2.065, "formation_energy_ev_per_atom": -3.584, "bulk_modulus_gpa": 113.773, "shear_modulus_gpa": 51.35, "failures": [], "structure_from_the_learned_potential": {"cubic_cell_side_angstrom": 10.675, "positions_angstrom": {"Hf": [[3.073, 0.102, 5.877], [6.517, 10.263, 1.947], [3.91, 6.129, 5.994], [9.804, 9.892, 1.656], [9.097, 2.528, 3.123], [9.069, 8.248, 4.257], [1.098, 4.419, 4.962], [1.783, 8.026, 4.119], [5.681, 2.8, 2.725], [8.05, 5.327, 5.36], [7.405, 10.053, 9.293], [2.625, 0.412, 9.622], [2.955, 0.891, 2.341], [7.649, 1.55, 6.554], [10.636, 0.615, 4.85], [5.974, 7.014, 3.197], [9.228, 7.171, 7.941], [1.57, 6.498, 9.112], [3.308, 5.054, 2.776], [9.693, 4.759, 10.355], [4.222, 8.239, 8.562]], "O": [[2.884, 7.833, 10.094], [3.047, 6.774, 7.748], [10.665, 6.808, 3.912], [2.148, 0.862, 4.213], [7.944, 9.031, 0.545], [9.237, 0.531, 0.141], [0.649, 0.393, 9.166], [0.879, 9.297, 0.736], [2.264, 4.664, 9.15], [6.809, 8.437, 4.63], [2.043, 7.061, 2.232], [8.972, 7.227, 5.956], [6.429, 0.44, 0.11], [5.51, 5.589, 9.433], [9.691, 1.522, 6.983], [1.236, 4.673, 2.886], [10.644, 3.089, 9.382], [3.468, 10.036, 8.088], [3.737, 5.431, 0.868], [4.957, 10.433, 5.284], [0.175, 9.358, 3.823], [8.582, 1.259, 4.696], [8.114, 3.594, 6.712], [0.646, 6.001, 0.235], [7.412, 1.715, 2.151], [5.94, 5.109, 5.761], [0.528, 8.097, 7.971], [3.391, 4.27, 4.84], [7.943, 3.978, 9.506], [2.685, 8.84, 5.612], [7.66, 5.983, 7.494], [3.605, 2.94, 2.478], [2.725, 9.46, 2.809], [9.238, 5.459, 1.537], [6.581, 6.512, 1.214], [3.446, 10.283, 0.559], [8.019, 3.959, 3.854], [1.358, 3.507, 6.82], [1.644, 1.485, 0.72], [3.496, 2.039, 6.502], [5.086, 7.773, 6.711], [5.981, 8.716, 9.199], [1.971, 6.267, 5.327], [1.149, 0.212, 6.559], [5.421, 4.878, 2.767], [3.333, 2.143, 9.223], [5.5, 8.63, 2.194], [9.466, 2.954, 0.901], [5.879, 2.373, 4.672], [9.033, 9.141, 8.549], [8.226, 9.758, 2.991], [10.049, 4.869, 5.828], [7.03, 10.287, 7.091], [4.962, 0.812, 2.528], [10.406, 5.529, 8.443], [7.745, 1.367, 8.777], [5.957, 2.618, 7.268], [7.909, 6.56, 3.665], [4.101, 6.759, 3.971], [8.694, 6.648, 9.94], [9.686, 9.698, 5.986], [0.074, 2.695, 4.425], [9.705, 7.839, 1.953], [10.355, 0.87, 2.65], [5.996, 3.349, 0.633], [4.216, 4.464, 7.34]], "Ti": [[5.443, 5.155, 0.49], [2.829, 3.418, 8.047], [10.608, 9.861, 7.574], [2.467, 8.673, 1.145], [0.046, 1.648, 10.55], [0.216, 6.166, 2.163], [6.006, 9.225, 5.989], [8.263, 7.196, 0.898], [4.775, 3.153, 5.855]], "Zr": [[7.604, 2.193, 10.649], [6.443, 4.52, 7.989], [10.061, 3.448, 7.398]]}}, "structure_relaxed_by_dft": {"cubic_cell_side_angstrom": 10.651, "positions_angstrom": {"Hf": [[3.039, 0.078, 5.914], [6.523, 10.253, 1.923], [3.884, 6.107, 5.992], [9.803, 9.865, 1.624], [9.123, 2.556, 3.071], [9.059, 8.222, 4.236], [1.082, 4.428, 4.959], [1.791, 7.995, 4.109], [5.846, 2.844, 2.82], [7.99, 5.3, 5.33], [7.391, 10.067, 9.23], [2.649, 0.415, 9.658], [3.044, 0.916, 2.374], [7.556, 1.564, 6.446], [10.617, 0.61, 4.805], [5.932, 7.022, 3.191], [9.198, 7.149, 7.907], [1.55, 6.51, 9.091], [3.322, 4.981, 2.783], [9.676, 4.745, 10.316], [4.207, 8.21, 8.542]], "O": [[2.879, 7.839, 10.073], [3.026, 6.747, 7.734], [10.639, 6.787, 3.895], [2.166, 0.853, 4.212], [7.936, 9.026, 0.513], [9.23, 0.537, 0.115], [0.686, 0.419, 9.155], [0.937, 9.33, 0.744], [2.226, 4.661, 9.162], [6.788, 8.421, 4.604], [2.024, 7.069, 2.207], [8.945, 7.186, 5.923], [6.418, 0.454, 0.084], [5.497, 5.586, 9.429], [9.624, 1.495, 6.916], [1.242, 4.668, 2.877], [10.625, 3.069, 9.349], [3.445, 10.016, 8.091], [3.733, 5.392, 0.88], [4.921, 10.374, 5.311], [0.182, 9.341, 3.772], [8.574, 1.265, 4.634], [8.041, 3.57, 6.676], [0.63, 6.0, 0.223], [7.459, 1.689, 2.122], [5.89, 5.08, 5.756], [0.517, 8.093, 7.956], [3.355, 4.252, 4.862], [7.938, 3.979, 9.465], [2.635, 8.806, 5.645], [7.635, 5.959, 7.449], [3.693, 2.936, 2.54], [2.767, 9.437, 2.841], [9.22, 5.427, 1.539], [6.558, 6.522, 1.214], [3.513, 10.294, 0.617], [7.812, 3.864, 3.768], [1.313, 3.511, 6.813], [1.693, 1.496, 0.75], [3.442, 2.017, 6.524], [5.066, 7.732, 6.692], [5.982, 8.705, 9.13], [1.938, 6.253, 5.335], [1.114, 0.248, 6.545], [5.425, 4.905, 2.793], [3.348, 2.143, 9.224], [5.463, 8.629, 2.17], [9.47, 2.964, 0.891], [5.898, 2.285, 4.779], [9.006, 9.121, 8.507], [8.221, 9.712, 2.964], [9.957, 4.808, 5.764], [7.032, 10.284, 7.052], [5.05, 0.845, 2.584], [10.382, 5.516, 8.397], [7.722, 1.398, 8.724], [5.891, 2.603, 7.301], [7.871, 6.526, 3.647], [4.054, 6.755, 3.97], [8.68, 6.637, 9.904], [9.68, 9.651, 5.937], [0.078, 2.699, 4.382], [9.7, 7.815, 1.91], [10.322, 0.884, 2.608], [6.028, 3.359, 0.694], [4.167, 4.441, 7.347]], "Ti": [[5.445, 5.141, 0.511], [2.774, 3.41, 8.068], [10.567, 9.855, 7.544], [2.521, 8.671, 1.178], [0.083, 1.651, 10.55], [0.215, 6.154, 2.134], [6.003, 9.18, 5.99], [8.237, 7.198, 0.876], [4.717, 3.11, 5.885]], "Zr": [[7.601, 2.188, 10.604], [6.403, 4.512, 7.975], [9.988, 3.4, 7.374]]}}, "run_times": ["melt and quench on the learned potential PET-MAD-S 1.6 (with VASP's single points, to correct its pressure), 6 runs (99 to 102 atoms): 8,288 to 10,607 s each on 4 vCPUs (AMD EPYC).", "r²SCAN+rVV10 relaxation in VASP, 6 runs (99 to 102 atoms): 443 to 5,661 s each on 16 vCPUs (AMD EPYC, Intel Xeon).", "r²SCAN response to a field in VASP, 3 runs (99 to 102 atoms): 1,072 to 2,209 s each on 16 vCPUs (AMD EPYC, Intel Xeon).", "r²SCAN+rVV10 force constants in VASP, 3 runs (99 to 102 atoms): 904 to 1,883 s each on 16 vCPUs (AMD EPYC).", "r²SCAN+rVV10 elastic constants in VASP, 5 runs (99 to 102 atoms): 1,146 to 2,535 s each on 16 vCPUs (AMD EPYC).", "HSE06 levels in VASP, 3 runs (99 to 102 atoms): 273 to 310 s each on 16 vCPUs (AMD EPYC).", "r²SCAN optical spectrum in VASP, 3 runs (99 to 102 atoms): 666 to 1,001 s each on 16 vCPUs (AMD EPYC, Intel Xeon)."]}